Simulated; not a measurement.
{"formula": "Hf3InB", "space_group": "Pm-3m", "property": "surface energy and work function", "of": {"face": "(1 1 1)", "termination": "half a plane of B, with Hf3In at 1.32 Å beneath it as cut"}, "method": {"name": "r²SCAN on a slab", "program": "dft", "known_error": "In our r²SCAN tests, work functions were 0.2 eV too low on average and up to 0.7 (37 faces of 16 crystals), and five elements' mean surface energies within 21% of measurement; compounds' are untested."}, "notes": ["The surface stress is rough: in our test on one face of a metal, it went from 0.8 to 1.9 N/m with the mesh and the thickness.", "The cut leaves half of one plane on each side, and a face that ends in a whole plane can have very different values.", "The cut breaks 16.5 Hf–Hf (3.24 Å), 16.5 Hf–In (3.24 Å) and 8.2 Hf–B (2.29 Å) bonds per nm², for the two new faces together.", "The slab is bare and stoichiometric. A learned potential (PET-OMat) chose its cut and starting positions, from which r²SCAN relaxed it. A reconstruction may have been missed, and no other thickness was tried.", "The values leave out spin–orbit coupling."], "values": {"surface_energy_J_per_m2": 2.33, "work_function_eV": 4.7, "tensile_surface_stress_averaged_over_directions_N_per_m": 2.3, "outer_atoms_move_out_from_slab_middle_A": {"B": -0.07}}, "structure": {"cell": {"a": 4.585}, "sites": [["Hf", "3c", 0, 0.5, 0.5], ["In", "1a", 0, 0, 0], ["B", "1b", 0.5, 0.5, 0.5]], "relaxed_in": "r²SCAN", "starting_structure": "a calculated one from the Alexandria database", "slab": {"atoms": 60, "thickness_A": 15.9, "surface_cell": {"a": 6.48, "b": 11.23, "gamma": 90.0}}}, "ground_state": {"method": "r²SCAN", "program": "dft", "energy_above_hull_meV_per_atom": 18, "magnetic_order": "none"}, "notes_on_the_results": {"notes": ["Another cut of this face gives 2.36 J/m², as the mean of its two sides."]}, "run_times": {"this_property": ["The learned potential PET-OMat, first guess at the structure, which DFT may not use (5 atoms): 8 s on 4 vCPUs (Intel Xeon).", "The learned potential PET-OMat, screening and relaxations of candidate slabs, 3 runs (at most 112 atoms): from 25 s (1 face) to 1.9 min (7 faces) on 16 vCPUs (AMD EPYC), summing to 3.2 min.", "r²SCAN relaxation in a fixed cell, 5 runs (cell with vacuum): from 17 s (15 atoms, 64 k-points, 5 steps) to 3.6 min (60 atoms, 24 k-points, 9 steps) on 16 vCPUs, summing to 6.8 min.", "r²SCAN single point, 4 runs: from 19 s (5 atoms, 2,160 k-points) to 1.8 min (15 atoms, 144 k-points, cell with vacuum) on 4 vCPUs (Intel Xeon), summing to 4.5 min.", "r²SCAN single point, 5 runs: from 34 s (30 atoms, 81 k-points, cell with vacuum) to 2.0 min (60 atoms, 45 k-points, cell with vacuum) on 16 vCPUs, summing to 5.2 min.", "Together these used 4.4 vCPU-hours.", "These runs were for 5 cuts of its faces together."]}}